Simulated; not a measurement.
{"conductor": "Ru (hcp)", "boundary": "(21-31) twin boundary", "disorientation_deg": 32, "guest": "N", "series": ["The resistance that guests add to the (21-31) twin boundary of Ru (hcp)", "The resistance that N adds to conductors' grain boundaries"], "method": "Landauer transmission at zero bias between two semi-infinite perfect crystals, from plane-wave PAW DFT in our DFT code, in r²SCAN, PBEsol and LAK (the meta-GGA of Lebeda, Aschebrock and Kümmel), all on one structure. The junction's potential comes from a slab of 109 atoms, with about 15 Å or more of each crystal, k-points that span 38 Å or more, a Gaussian smearing of 0.1 eV and no search for lower electronic states. Each crystal's potential comes from a bulk run of its own. The plane waves fade out smoothly around 510 eV in r²SCAN, 480 eV in PBEsol and 570 eV in LAK. The conductance per area, G, is averaged over the electrons' energies at 300 K, with the atoms at rest, and is summed over 545 inequivalent k-points in r²SCAN, which the program refined. With G₁ and G₂ the perfect crystals' ballistic conductances, the specific resistance is 1/G − (1/G₁ + 1/G₂)/2, a formula that takes the arriving electrons' directions to be randomised. 1 fΩ m² is 10⁻¹⁵ Ω m². Those sizes and methods are of the cell with 3.21 guests per nm². The clean boundary has the same cutoffs, in its own repeat.", "structure_found_by": "The clean boundary is flat, ordered and at 0 K. 1,665 trials on interatomic potentials, ranked by the learned potential PET-MAD, proposed its forms. r²SCAN relaxed the best in a periodic bicrystal, whose boundaries are about 12 Å apart, and this is the lowest that ended soundly, or the simplest that ties with it. It was then set between two perfect crystals at r²SCAN's lattice, which were held at the offset of that bicrystal's grains, and r²SCAN relaxed the 18 Å between them again, in a slab with about 7 Å or more of each. At 1.07 guests per nm², a learned potential proposed the guest's sites, r²SCAN relaxed 7 of them, and the lowest sound one was taken. Each denser cell starts from that site in a smaller repeat, with no new search, so it needn't be the lowest form at its coverage, and whether it would form wasn't calculated. Every cell was relaxed as a bicrystal with guests at one of its two boundaries, whose grains could part and slide, and then between perfect crystals as the clean one was. The guests are an ordered array, and not a random one. The dilute guest had no moment over 0.1 μB, so no cell has spin.", "tests": "On 15 ordered grain boundaries in 11 conductors, 25 Å of each crystal in the slab changed the resistance by at most 0.5%. Relaxing a region about 10 Å thicker around each of those boundaries changed its resistance by at most 2%. As a second code, SIESTA with TBtrans repeated 200 of our smaller ordered boundaries in PBEsol, on the same structures and by the same formula. Of those, 95 had a guest, and 183 were drawn at random. It gave no result on 2 more. Our DFT code's whole resistance differed from SIESTA's by a median 1.3%, and by at most 20%. In seven null tests, in which the guest was the host's own atom in a shaken supercell, the resistance came within 1.5% of the clean boundary's, and our margin for a real change is twice that. Without the refined run, what the guests add in the main method moved by a median 0.2% of the clean boundary's resistance, and by at most 3%, in 51 cells of 19 cases. A null test at copper's coherent twin was then 3.6% off, so without that run the margin is 7% at a boundary that reflects under a tenth.", "lab_check": "We found no usable measurement of what a known amount of an impurity adds to a boundary's resistance. On elemental metals' clean boundaries this method missed its lab check, as in earlier studies, since real polycrystals resisted up to several times as much.", "the_dilute_site": {"about": "In r²SCAN, PBEsol and RPBE, on r²SCAN's structures, scaled to each method's lattice, at a fixed length and at 0 K. A negative energy favours the boundary over the guest's lowest site in the bulk. In 20 tests, twice the area moved such an energy by about 0.04 eV on average (3 to 6% of the mean size), and by 0.2 eV at most. The lab check above isn't of these energies.", "sort": "an added atom", "distance_from_the_boundary's_plane_A": 0.16, "segregation_energy_eV": {"r²SCAN": -1.7, "PBEsol": -1.74, "RPBE": -1.59}}, "by_coverage": [{"guests_per_nm2": 1.07, "guests'_spacing_along_their_rows_and_between_those_A": [8.9, 10.5], "doubts": ["Some of these results are doubtful; see the notes after them."], "results": {"r²SCAN": {"specific_resistance_fOhm_m2": 0.809, "conductance_per_fOhm_m2": 0.6814, "perfect_crystal's_ballistic_conductance_per_fOhm_m2": 1.52, "percent_of_channels_reflected": 55.1, "program's_estimate_of_the_k_sum's_error_in_the_conductance_percent": 0.8}, "PBEsol": {"specific_resistance_fOhm_m2": 0.808, "conductance_per_fOhm_m2": 0.6801, "perfect_crystal's_ballistic_conductance_per_fOhm_m2": 1.51, "percent_of_channels_reflected": 55.0, "program's_estimate_of_the_k_sum's_error_in_the_conductance_percent": 0.8}, "LAK": {"specific_resistance_fOhm_m2": 0.821, "conductance_per_fOhm_m2": 0.6763, "perfect_crystal's_ballistic_conductance_per_fOhm_m2": 1.52, "percent_of_channels_reflected": 55.5, "program's_estimate_of_the_k_sum's_error_in_the_conductance_percent": 0.8}}, "clean_boundary's_specific_resistance_fOhm_m2": {"r²SCAN": 0.767, "PBEsol": 0.767, "LAK": 0.778}, "added_resistance_fOhm_m2": {"r²SCAN": 0.041, "PBEsol": 0.041, "LAK": 0.043}, "added_as_percent_of_the_clean": {"r²SCAN": 5, "PBEsol": 5, "LAK": 5}, "agreement": "All 3 methods with a value have it raise the resistance, by 5%.", "in_r²SCAN": {"guest's_neighbours_within_1.25_times_its_shortest_bonds_A": {"Ru": [1.94, 1.95, 1.98, 1.99]}, "widening_over_the_clean_boundary_A": 0.06, "grains'_slide_from_the_start_A": 0.11, "largest_change_in_a_distance_under_3.5_A_from_the_start_A": 0.12, "guest's_Bader_charge_e": -0.99}, "notes_on_the_results": {"doubts": ["In r²SCAN and PBEsol and LAK this cell or the clean one lacks the second, refined self-consistent run, so their difference is less sure."]}}, {"guests_per_nm2": 3.21, "guests'_spacing_along_their_rows_and_between_those_A": [5.0, 6.2], "doubts": ["Some of these results are doubtful; see the notes after them."], "results": {"r²SCAN": {"specific_resistance_fOhm_m2": 0.938, "conductance_per_fOhm_m2": 0.6256, "perfect_crystal's_ballistic_conductance_per_fOhm_m2": 1.52, "percent_of_channels_reflected": 58.7, "program's_estimate_of_the_k_sum's_error_in_the_conductance_percent": 0.8}, "PBEsol": {"specific_resistance_fOhm_m2": 0.941, "conductance_per_fOhm_m2": 0.623, "perfect_crystal's_ballistic_conductance_per_fOhm_m2": 1.51, "percent_of_channels_reflected": 58.6, "program's_estimate_of_the_k_sum's_error_in_the_conductance_percent": 0.8}, "LAK": {"specific_resistance_fOhm_m2": 0.951, "conductance_per_fOhm_m2": 0.621, "perfect_crystal's_ballistic_conductance_per_fOhm_m2": 1.52, "percent_of_channels_reflected": 59.1, "program's_estimate_of_the_k_sum's_error_in_the_conductance_percent": 0.8}}, "clean_boundary's_specific_resistance_fOhm_m2": {"r²SCAN": 0.767, "PBEsol": 0.767, "LAK": 0.778}, "added_resistance_fOhm_m2": {"r²SCAN": 0.171, "PBEsol": 0.174, "LAK": 0.173}, "added_as_percent_of_the_clean": {"r²SCAN": 22, "PBEsol": 23, "LAK": 22}, "agreement": "All 3 methods with a value have it raise the resistance, by 22% to 23%.", "in_r²SCAN": {"guest's_neighbours_within_1.25_times_its_shortest_bonds_A": {"Ru": [1.95, 1.96, 2.0, 2.01]}, "widening_over_the_clean_boundary_A": 0.15, "grains'_slide_from_the_start_A": 0.19, "largest_change_in_a_distance_under_3.5_A_from_the_start_A": 0.16, "guest's_Bader_charge_e": -1.0}, "notes_on_the_results": {"doubts": ["In r²SCAN and PBEsol and LAK this cell or the clean one lacks the second, refined self-consistent run, so their difference is less sure."]}}], "the_boundary": {"about": "In r²SCAN, for the clean boundary in the periodic bicrystal. A bond joins atoms within 3.24 Å. An atom is disturbed if its neighbours lie, as a root mean square, over a tenth of the shortest bond from their places in either grain.", "lattice_constants_A": [2.704, 2.704, 4.262], "energy_J_m2": 1.965, "excess_volume_A3_per_A2": 0.3, "repeat's_area_A2": 31.1, "the_boundary's_plane_is": "no mirror or glide plane", "disturbed_atoms_per_nm2": 35.3, "net_bonds_missing_per_nm2": 22.5, "shortest_distances_A": {"bicrystal": {"Ru–Ru": 2.33}, "bulk": {"Ru–Ru": 2.64}}}, "structure_at_3.21_guests_per_nm2": {"guest's_place_among_the_atoms_between_counted_from_0": 20, "repeat_in_the_plane_A": [[5.0477, 0.0, 0.0], [-1.4262, 6.1701, 0.0]], "lower_crystal": {"fills_the_heights_below_A": 3.777, "vectors_A": [[5.0477, 0.0, 0.0], [-1.4262, 6.1701, 0.0], [1.4486, 2.1125, 0.8666]], "atoms_A": [["Ru", -0.523, 2.921, 6.016], ["Ru", -3.047, 2.625, 6.738]]}, "atoms_between_A": [["Ru", 1.275, 2.461, 4.138], ["Ru", 0.203, 4.865, 4.286], ["Ru", 2.725, 4.568, 5.013], ["Ru", 3.079, 0.806, 5.149], ["Ru", 0.556, 0.511, 5.871], ["Ru", -0.521, 2.922, 6.008], ["Ru", 2.004, 2.619, 6.729], ["Ru", 0.928, 5.037, 6.892], ["Ru", 3.458, 4.736, 7.626], ["Ru", 3.809, 0.966, 7.744], ["Ru", 1.285, 0.674, 8.484], ["Ru", 0.201, 3.073, 8.611], ["Ru", 2.745, 2.791, 9.303], ["Ru", 1.619, 5.186, 9.489], ["Ru", -0.885, 4.878, 10.245], ["Ru", 4.542, 1.148, 10.369], ["Ru", 2.011, 0.869, 11.059], ["Ru", 0.965, 3.27, 11.094], ["Ru", 3.417, 2.928, 11.941], ["Ru", 2.241, 5.307, 12.32], ["N", 4.703, 0.785, 12.329], ["Ru", -0.299, 5.841, 13.127], ["Ru", 0.69, 3.422, 13.471], ["Ru", 4.25, 1.36, 14.142], ["Ru", 3.223, 3.767, 14.254], ["Ru", 1.749, 1.607, 15.005], ["Ru", 1.379, 5.375, 15.117], ["Ru", -1.139, 5.68, 15.847], ["Ru", -0.051, 3.27, 16.044], ["Ru", 2.477, 3.556, 16.736], ["Ru", 3.563, 1.159, 16.871], ["Ru", 1.04, 1.457, 17.582], ["Ru", 0.686, 5.218, 17.722], ["Ru", 3.21, 5.515, 18.45], ["Ru", 4.285, 3.101, 18.606], ["Ru", 1.76, 3.403, 19.333], ["Ru", 2.836, 0.99, 19.465], ["Ru", 0.313, 1.285, 20.19], ["Ru", -0.04, 5.048, 20.334], ["Ru", 2.485, 5.345, 21.054], ["Ru", 3.558, 2.939, 21.206]], "upper_crystal": {"fills_the_heights_above_A": 21.562, "vectors_A": [[-5.0477, 0.0, 0.0], [1.4262, -6.1701, 0.0], [-1.4486, -2.1125, 0.8666]], "atoms_A": [["Ru", 4.284, 3.102, 18.601], ["Ru", 6.808, 3.398, 19.323]]}}, "run_times": ["r²SCAN relaxation between two leads, in our DFT code (72 atoms): 11 s on one H200.", "r²SCAN relaxation of a bicrystal and its third vector, in our DFT code, 2 runs (168 to 169 atoms): 362 to 454 s each on 32 vCPUs (AMD EPYC, Intel Xeon).", "r²SCAN relaxation between two leads, in our DFT code, 2 runs (73 to 217 atoms): 222 to 940 s each on 32 vCPUs (AMD EPYC 9755).", "r²SCAN transmission in our DFT code (325 atoms): 585 s on one H100.", "PBEsol transmission in our DFT code (325 atoms): 367 s on one H100.", "LAK transmission in our DFT code (325 atoms): 657 s on one H100.", "r²SCAN transmission in our DFT code, 2 runs (108 to 109 atoms): 1,020 to 2,474 s each on 32 vCPUs (AMD EPYC, Intel Xeon).", "PBEsol transmission in our DFT code, 2 runs (108 to 109 atoms): 936 to 1,323 s each on 32 vCPUs (AMD EPYC, Intel Xeon).", "LAK transmission in our DFT code, 2 runs (108 to 109 atoms): 1,221 to 2,725 s each on 32 vCPUs (AMD EPYC, AMD EPYC 9755).", "r²SCAN relaxation of a bicrystal and its third vector, in our DFT code, 2 runs (56 to 57 atoms): 135 to 326 s each on 16 vCPUs (AMD EPYC 9755, Intel Xeon 6975P-C)."]}